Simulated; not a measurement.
{"formula": "K8At5Br3", "space_group": "R-3m", "property": "point defect", "of": {"defect": "Br on At's site", "site": ["At", "3b", 0, 0, 0.5]}, "method": {"name": "HSE06 supercell at one k-point, with the atoms held where r²SCAN+rVV10 left them after a search in PBEsol, and corrected for its size", "program": "VASP 6.6.1, with our DFT code for the band gap and the permittivities, and pydefect 0.10.1 for the correction", "known_error": "This sort of defect wasn't checked systematically, but donors' levels deeper than 0.1 eV were 0.3 eV from measured ones on average, and anion vacancies' 0.5 eV."}, "notes": ["An electron that might trap itself beside it wasn't sought.", "The remaining notes are on the crystal's structure and ground state.", "Nearly all the compounds of At from which the hull is built are copies of like elements' compounds, so a missing competing phase is likelier than usual.", "Spin–orbit coupling, left out unless a result names it, is strong in At. In our r²SCAN tests it raised four astatides' formation energies by 0.2 eV per At atom, lowered KAtF₄'s by as much, and narrowed the astatides' gaps by up to 0.9 eV.", "The gap in r²SCAN+rVV10 is typically 20 to 30% too narrow, by our tests.", "With spin–orbit coupling a gap in r²SCAN+rVV10 is usually too narrow, so it needn't be nearer the real one than the gap without."], "caution": "Some of these results are doubtful; see the notes after them.", "structure": {"cell": {"a": 9.811, "c": 24.129}, "sites": [["K", "6c", 0, 0, 0.2579], ["K", "18h", 0.1609, 0.8391, 0.5891], ["At", "3a", 0, 0, 0], ["At", "3b", 0, 0, 0.5], ["At", "9d", 0.5, 0, 0.5], ["Br", "9e", 0.5, 0, 0]], "relaxed_in": "r²SCAN+rVV10", "starting_structure": "a guess, made by putting other elements into another crystal's structure, with its cell estimated from like compounds, by learned potentials and a fit to DFT's volumes"}, "values": {"stable_charges": null, "transition_levels": null}, "ground_state": {"method": "r²SCAN+rVV10", "program": "our DFT code", "energy_above_hull_meV_per_atom": 15, "magnetic_order": "none"}, "notes_on_the_results": {"notes": ["Charges from +2 to −2 were calculated, in a supercell of 48 atoms whose images lie 9.8 Å apart. There, at one mean-value k-point, away from Γ, VASP relaxed 16 defect structures with PBEsol, and then, with r²SCAN+rVV10, the best at each charge that the defect held. A relaxation stops, often at its first step in the second functional, once it is predicted to gain under 4 meV more in the first or 8 meV in the second, and that gain is counted. One that runs out of steps may have up to 50 meV left. The size correction (after Kumagai and Oba) uses a static permittivity of 5.1. Of three sites it is on the one that is lowest at a charge of 0, by 0.02 and 0.19 eV in PBEsol. Its other charges were started only there, and on another site its levels may differ.", "VASP then ran HSE06 on two of the defect's structures and on the perfect cell, with the atoms held. Those are the states that were stable in r²SCAN or might become so, and the hybrid hasn't tested any other charge. The valence-band top is the perfect cell's highest level, moved by r²SCAN's step from its k-point to the true top, and the gap of 4.0 eV is HSE06's by our DFT code. These values leave out spin–orbit coupling, which narrows the ground state's gap by 0.81 eV.", "Its levels in HSE06 aren't settled, since the study in r²SCAN, with self-interaction taken out, traps a hole on it, and the hybrid binds it less than that study does, and by under 0.6 eV if at all, on a structure from that study.", "Counting from the valence-band top, the study from r²SCAN+rVV10's energies, in the same gap, has (+1/0) at 0.55 eV. That study's energy at a charge of +1 isn't plain r²SCAN's, whose self-interaction tends to spread a carrier. The trapped hole's energy is taken from its orbital, as calculated in the same structure without that carrier. Not all of that study's levels are settled.", "These further numbers aren't settled. By HSE06's own states, at +1 and 0, (+1/0) lies 0.23 eV inside the valence band, and the charge is 0 throughout the gap."]}, "run_times": {"this_property": ["Our DFT code, r²SCAN single point, 2 runs (16 atoms): 23 s (16 k-points) and 52 s (4×4×4 k-mesh) on 4 vCPUs (Intel Xeon).", "Our DFT code, r²SCAN single point with band energies (16 atoms, 16 k-points, bands at 26 k-points): 18 s on 16 vCPUs (Intel Xeon).", "Our DFT code, r²SCAN single point with band energies, 2 runs (16 atoms): 22 s (16 k-points, bands at 3 k-points) and 43 s (3×3×3 k-mesh, bands at 4 k-points) on 4 vCPUs (Intel Xeon).", "Our DFT code, HSE06 single point (16 atoms, 2×2×2 k-mesh): 39 s on 16 vCPUs (AMD EPYC).", "Our DFT code, r²SCAN DFPT Γ-point phonons, permittivity and Born charges with their ground state (16 atoms, 16 k-points, 144-point k-mesh for the field's response in a reduced basis): 12 min on 16 vCPUs (Intel Xeon).", "pydefect, finite-size charge corrections, 17 runs: 2 to 4 s each on 4 vCPUs, summing to 41 s.", "Its runs, timed or not, include those on the perfect crystal, and the semilocal search for the defect's structures."]}}